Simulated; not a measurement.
{"formula": "Hf4Rh5Ir", "space_group": "C2/m", "property": "Bader charges", "method": {"name": "r²SCAN, with Bader's analysis of the density", "program": "our DFT code", "known_error": "In our tests on over 100 crystals, our DFT code's and VASP's mean charges of an element differed by 0.01 e in the median, and by about 0.3 e at most, in perchlorates, where our DFT code's match a calculation with all the electrons."}, "notes": ["Sites are numbered by element in the order of the structure's list, and are given only where an element's atoms differ by 0.05 e or more.", "A Bader charge is not an oxidation state: in a salt it's usually smaller, and in an alloy it also counts how the atoms share the space.", "Our own script averages the atoms' charges, and gives any maximum of the density on a bond between two like atoms of a non-metal or metalloid to those atoms.", "Electrons between the atoms, as in an electride, count as an atom's unless the density has a maximum there.", "The values leave out spin–orbit coupling."], "values": {"mean_charges_e": {"Hf": 1.72, "Rh": -1.08, "Ir": -1.44}, "charges_of_unlike_sites_e": {"Hf1": 1.69, "Hf2": 1.75, "Rh1": -0.66, "Rh2": -1.23, "Rh3": -1.15}, "mean_basin_volumes_Å3": {"Hf": 12.4, "Rh": 18.6, "Ir": 21.1}}, "structure": {"cell": {"a": 14.717, "b": 4.264, "c": 5.587, "beta": 110.84}, "sites": [["Hf", "4i", 0.1968, 0, 0.6247], ["Hf", "4i", 0.4183, 0, 0.1601], ["Rh", "2a", 0, 0, 0], ["Rh", "4i", 0.2052, 0, 0.1197], ["Rh", "4i", 0.3859, 0, 0.6505], ["Ir", "2c", 0, 0, 0.5]], "relaxed_in": "r²SCAN", "starting_structure": "a calculated one from the Alexandria database"}, "ground_state": {"method": "r²SCAN", "program": "our DFT code", "energy_above_hull_meV_per_atom": 12, "magnetic_order": "none"}, "run_times": {"this_property": ["Our DFT code, r²SCAN single point with Bader charges (10 atoms, 576 k-points): 26 s on 16 vCPUs (AMD EPYC)."]}}